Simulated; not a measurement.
{"formula": "RaCu2O4", "space_group": "I4_1/a", "property": "relaxed structure and formation energy", "method": {"name": "r²SCAN", "program": "dft", "known_error": "On oxides and halides in our tests, it missed measured formation enthalpies by 0.07 eV per atom and volumes by 1% on average."}, "notes": ["A learned potential took the relaxation's first steps, and DFT finished it. No distortion of lower symmetry was looked for, except any that an order of spins or orbitals brings, so the crystal may be unstable against one.", "The values with spin–orbit coupling rest on a further run, with no atom moved. All the others leave it out.", "The hull is built from a list of measured and predicted phases of these elements, in the same method. Most of those were relaxed by a learned potential and then loosely by DFT, which in a few left the potential's cell as it was.", "In our tests the cohesive energies of 22 transition metals missed by 0.4 eV per atom on average, and a compound carries its elements' errors in proportion.", "The formation energy is relative to bcc Ra, fcc Cu and O₂ molecules.", "Our list of phases has no other structure of this formula, so none was compared.", "Nearly all the compounds of Ra from which the hull is built are copies of like elements' compounds, so a missing competing phase is likelier than usual.", "Radium has no stable isotope, so this crystal is radioactive.", "In our tests on oxides and fluorides of Cu or Ag that is beyond divalent, the gap in r²SCAN was typically 45 to 65% narrower than HSE06's, which may itself be too wide."], "structure": {"origin_choice": 2, "cell": {"a": 6.422, "c": 9.45}, "sites": [["Ra", "4a", 0, 0.25, 0.125], ["Cu", "8d", 0, 0, 0.5], ["O", "16f", 0.1496, 0.013, 0.6654]], "relaxed_in": "r²SCAN", "before_relaxation": {"source": "a guess, made by putting other elements into another crystal's structure, with its cell estimated from like compounds, by learned potentials and a fit to DFT's volumes", "space_group": "I4_1/a", "origin_choice": 2, "cell": {"a": 6.278, "c": 9.495}, "sites": [["Ra", "4a", 0, 0.25, 0.125], ["Cu", "8d", 0, 0, 0.5], ["O", "16f", 0.1484, 0.0025, 0.6684]]}}, "values": {"formation_energy_eV_per_atom": -1.336, "energy_above_hull_meV_per_atom": 0, "cohesive_energy_eV_per_atom": 4.28, "band_gap_eV": 0.93, "gap_is_direct": false, "least_direct_gap_eV": 0.95, "density_g_per_cm3": 7.11, "volume_Å3_per_atom": 13.92, "magnetic_order": "none", "formation_energy_with_spin_orbit_eV_per_atom": -1.339, "band_gap_with_spin_orbit_eV": 0.9, "least_direct_gap_with_spin_orbit_eV": 0.92, "dimensions_of_bonding": 3, "is_polar": false, "nearest_neighbours_Å": {"Cu–O": 1.84, "Ra–O": 2.77}, "neighbours": {"Ra": "8 O (4 at 2.77 and 4 at 2.84 Å)", "Cu": "4 O at 1.84 Å [CuO₄ square]", "O": "2 Cu at 1.84 Å (126° apart) and 2 Ra at 2.77 and 2.84 Å"}, "shortest_distances_of_other_pairs_Å": {"Cu–Cu": 3.21, "Ra–Cu": 3.78, "Ra–Ra": 3.99}, "lowest_mixture_of_other_formulas": [{"formula": "Ra2Cu3O6", "space_group": "P2/m", "share_of_atoms": 0.786, "formation_energy_eV_per_atom": -1.54, "structure_is_by_analogy": true}, {"formula": "Cu3O4", "space_group": "P2_1/c", "share_of_atoms": 0.167, "formation_energy_eV_per_atom": -0.668, "structure_is_by_analogy": true}, {"formula": "O2", "space_group": "C2/m", "share_of_atoms": 0.048, "formation_energy_eV_per_atom": -0.028, "structure_is_from": "the Materials Project"}], "energy_above_that_mixture_meV_per_atom": -14}, "notes_on_the_results": {"notes": ["Through its 8 O, Ra shares edges with 4 Ra and 4 Cu, and corners with 8 Cu. Through its 4 O, Cu shares edges with 2 Ra, and corners with 4 Ra and 4 Cu (Cu–O–Cu 126°).", "The relaxed crystal is itself among the listed phases, one built by analogy with a form of CaCu₂O₄.", "No lower state came from starting with parallel or opposed spins.", "The band gap is indirect, from a point near k = (0.32, 0.62, 0.04) to a point near k = (0.47, 0.22, 0.13). At their nearest, the two edges' k-points lie 0.26 Å⁻¹ apart. The least direct gap lies at a point near k = (0.32, 0.54, 0). Here k is in the reciprocal axes of the conventional cell."]}, "run_times": {"relaxation_and_ground_state": ["The learned potential PET-MAD, first guess at the structure, which DFT may not use (14 atoms): 15 s on 4 vCPUs (AMD EPYC).", "r²SCAN single point, 5 runs (14 atoms): from 16 s (4×4×4 k-mesh, light settings) to 58 s (4×4×4 k-mesh, spin-polarised) on 4 vCPUs (Intel Xeon), summing to 2.9 min.", "r²SCAN single point (14 atoms, 4×4×4 k-mesh, spin-polarised, light settings): 30 s on 16 vCPUs (Intel Xeon).", "r²SCAN relaxation (14 atoms, 5×5×5 k-mesh, 7 steps): 36 s on 16 vCPUs (Intel Xeon).", "r²SCAN single point with band energies (14 atoms, 5×5×5 k-mesh, bands at 89 k-points): 16 s on 16 vCPUs (Intel Xeon).", "r²SCAN single point with band energies, 2 runs (14 atoms, 5×5×5 k-mesh): 25 s (bands at 15 k-points) and 41 s (bands at 41 k-points) on 4 vCPUs (Intel Xeon).", "r²SCAN+SOC single point with band energies (14 atoms, 4×4×4 k-mesh, bands at 12 k-points): 57 s on 16 vCPUs (Intel Xeon).", "Together these used 54 vCPU-minutes."]}}